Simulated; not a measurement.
{"formula": "Ta2Pd9Au", "space_group": "P4/mmm", "property": "electric field gradients and quadrupole couplings", "method": {"name": "r²SCAN", "program": "our DFT code", "known_error": "These runs use's own PAW data, which differ from the ground state's."}, "notes": ["The gradients are for atoms at rest. Vzz is the tensor's principal value of largest size. A coupling is the size of eQVzz/h, for the isotope's tabulated quadrupole moment Q (Stone, IAEA, INDC(NDS)-0833, 2021). A site's number counts its element's sites in the structure's order.", "Spin–orbit coupling is left out, which can move the gradients at and beside Ta and Au. In our tests it moved some heavy elements' by next to nothing, and Bi's in Bi₂Se₃ by over half."], "caution": "Some of these results are doubtful; see the notes after them.", "values": {"sites": {"Ta": {"Vzz_1e21_V_per_m2": -0.89, "asymmetry": 0.0, "isotope": "181Ta", "quadrupole_coupling_size_MHz": 68.2, "highest_NQR_line_MHz": 14.6}, "Pd1": {"Vzz_1e21_V_per_m2": null}, "Pd2": {"Vzz_1e21_V_per_m2": -7.07, "asymmetry": 0.15, "isotope": "105Pd", "quadrupole_coupling_size_MHz": 113, "highest_NQR_line_MHz": 33.7}, "Pd3": {"Vzz_1e21_V_per_m2": -9.04, "asymmetry": 0.0, "isotope": "105Pd", "quadrupole_coupling_size_MHz": 144, "highest_NQR_line_MHz": 43.3}, "Pd4": {"Vzz_1e21_V_per_m2": -7.57, "asymmetry": 0.52, "isotope": "105Pd", "quadrupole_coupling_size_MHz": 121, "highest_NQR_line_MHz": 34.6}, "Au": {"Vzz_1e21_V_per_m2": 4.19, "asymmetry": 0.0, "Vzz_axis": "along c", "isotope": "197Au", "quadrupole_coupling_size_MHz": 55.5, "highest_NQR_line_MHz": 27.7}}}, "structure": {"cell": {"a": 3.942, "c": 11.857}, "sites": [["Ta", "2g", 0, 0, 0.3262], ["Pd", "1c", 0.5, 0.5, 0], ["Pd", "2e", 0, 0.5, 0.5], ["Pd", "2h", 0.5, 0.5, 0.3388], ["Pd", "4i", 0, 0.5, 0.1763], ["Au", "1a", 0, 0, 0]], "relaxed_in": "r²SCAN", "starting_structure": "a calculated one from the Alexandria database"}, "ground_state": {"method": "r²SCAN", "program": "our DFT code", "energy_above_hull_meV_per_atom": 1, "magnetic_order": "none"}, "notes_on_the_results": {"notes": ["In 10²¹ V/m², Vzz comes out as −0.29 (asymmetry 0.00) at Pd1. That isn't given as a value, since it changes much with the k-points.", "At Au, a coarser mesh of k-points changes the gradient by 7%.", "By Löwdin's projections in our DFT code, Au's d orbitals hold 9.75 electrons, and dxy + dx²−y² − (dxz + dyz)/2 − dz² is −0.01, with z along the axis of Vzz. These counts move charge from anions to cations, so they compare only between sites with like neighbours, and to about 0.03 electron. A positive imbalance makes Vzz more positive, but uneven p orbitals, which aren't counted, often outweigh it.", "The gradient at Pd2, Pd3 and Pd4 is what is left of large parts that cancel. In our repeats of gradients over 0.3 × 10²¹ V/m² that passed our other checks, our DFT code's and VASP's sizes differed by over a quarter at 3 of 36 sites of Pd.", "The gradient at Au is less sure than the known error says. Those of linear gold(I) were 11 to 38% too small, and those of square-planar gold(III) up to 1.9 mm/s off, most of all where the measured one is near zero.", "At Ta, Pd2, Pd3 and Pd4, a coarser mesh of k-points may change the gradient by up to a quarter, or by 0.04 × 10²¹ V/m² where it is small."]}, "run_times": {"this_property": ["Our DFT code, r²SCAN single point with electric field gradients (12 atoms, 1,014 k-points): 2.3 min on 4 vCPUs (Intel Xeon).", "Our DFT code, r²SCAN single point with electric field gradients on a coarser k-mesh as a check (12 atoms, 486 k-points): 76 s on 4 vCPUs (Intel Xeon).", "Our DFT code, r²SCAN single point (12 atoms, 486 k-points): 36 s on 4 vCPUs (AMD EPYC).", "Together these used 17 vCPU-minutes."]}}